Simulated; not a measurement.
{"formula": "C4H14F5N2Sc", "space_group": "Ibam", "property": "effective masses", "method": {"name": "r²SCAN+rVV10 without spin–orbit coupling or phonons, as the bare bands' conductivity masses, averaged over each edge's carriers at 300 K", "program": "The DFT code and BoltzTraP2 26.3.1"}, "notes": ["A carrier's mass is the harmonic mean over directions.", "The distance to the next band is the least at one k-point, among the states within 0.1 eV of the edge.", "Values are capped at 50 mₑ. A heavier mass is only rough, and the interpolation's noise can make it far too light.", "Coordinates of k are in the reciprocal axes of the conventional cell.", "The remaining notes are on the crystal's structure and ground state.", "The gap in r²SCAN+rVV10 is typically 20 to 30% too narrow, by our tests."], "caution": "Some of these results are doubtful; see the notes after them.", "structure": {"cell": {"a": 9.098, "b": 11.274, "c": 8.245}, "sites": [["N", "8j", 0.2127, 0.2837, 0], ["H", "8j", 0.2041, 0.1936, 0], ["H", "16k", 0.0066, 0.3046, 0.1075], ["H", "16k", 0.1386, 0.5, 0.1065], ["H", "16k", 0.2309, 0.1887, 0.3967], ["Sc", "4a", 0, 0, 0.25], ["C", "8j", 0.064, 0.3373, 0], ["C", "8j", 0.0757, 0.4714, 0], ["F", "4c", 0, 0, 0], ["F", "16k", 0.1551, 0.1258, 0.2412]], "relaxed_in": "r²SCAN+rVV10", "starting_structure": "a measured one from the Crystallography Open Database"}, "values": {"electron_mass_mₑ": 4.7, "electron_masses_by_direction_mₑ": {"along c": 1.6, "along b": "over 50", "along a": "over 50"}, "electron_density_of_states_mass_mₑ": 15, "effective_density_of_conduction_states_at_300_K_per_cm3": 1.4e+21, "conduction_bottom_at": "Γ", "distance_to_the_next_conduction_band_eV": 0.0, "hole_mass_mₑ": 5.8, "hole_masses_by_direction_mₑ": {"along a": 2.6, "along c": 14, "along b": 15}, "hole_density_of_states_mass_mₑ": 9.0, "effective_density_of_valence_states_at_300_K_per_cm3": 6.8e+20, "valence_top_at": "near k = (0, 0, 0.48)", "distance_to_the_next_valence_band_eV": 0.0}, "ground_state": {"method": "r²SCAN+rVV10", "program": "dft", "energy_above_hull_meV_per_atom": 44, "magnetic_order": "none"}, "notes_on_the_results": {"notes": ["Electrons, whose edge lies at Γ: 1.61 mₑ along c, 130 along b and 180 along a, with a harmonic mean of 4.72. Their density-of-states mass, with all bands and valleys, is 14.8 mₑ. Two bands meet at the edge.", "HSE06 puts the conduction bottom at zone-boundary point k = (0.5, 0.5, 0), so the electrons' masses may differ from these.", "HSE06 puts the valence top at zone-boundary point k = (0.5, 0.5, 0), so the holes' masses may differ from these."], "on_the_method": {"known_error": "We have no test on bands as narrow as its electrons' and holes', whose masses depend strongly on the functional, and whose real carriers often hop as small polarons."}}, "run_times": {"this_property": ["r²SCAN+rVV10 single point with band energies, 6 runs (52 atoms, 3×3×3 k-mesh): from 6 s (bands at 2 k-points) to 31 s (bands at 320 k-points) on 16 vCPUs (AMD EPYC), summing to 2.0 min.", "BoltzTraP2, band interpolation and Boltzmann transport (52 atoms, 16 bands, 409 irreducible k-points): 6 s on 4 vCPUs (Intel Xeon).", "Together these used 32 vCPU-minutes."]}}